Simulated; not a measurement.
{"formula": "HfCl4", "space_group": "C2/c", "property": "band gap", "method": {"name": "HSE06, without phonons or spin–orbit coupling, but for the values that name the coupling", "program": "dft"}, "notes": ["HSE06's band edges were sought on its k-mesh, at points where the ground state's bands lie at or near their edges, and where its own levels pointed to a narrower gap. So a place that symmetry doesn't fix is usually taken from those bands, and is only rough.", "The change that spin–orbit coupling makes to the gap is from HSE06 made self-consistent with it.", "Coordinates of k are in the reciprocal axes of the conventional cell."], "structure": {"cell": {"a": 7.139, "b": 14.648, "c": 6.161, "beta": 123.63}, "sites": [["Hf", "4e", 0, 0.0822, 0.25], ["Cl", "8f", 0.2303, 0.0545, 0.7264], ["Cl", "8f", 0.2519, 0.1826, 0.2562]], "relaxed_in": "r²SCAN+rVV10", "starting_structure": "a calculated one from the Alexandria database"}, "values": {"band_gap_eV": 5.06, "gap_type": "indirect", "valence_top_at": "zone-boundary point k = (0, 1, 0)", "conduction_bottom_at": "near k = (0.06, 1, −0.49)", "least_direct_gap_eV": 5.14, "least_direct_gap_at": "near k = (0, 1, 0.44)", "band_gap_with_spin_orbit_eV": 5.04, "least_direct_gap_with_spin_orbit_eV": 5.12}, "ground_state": {"method": "r²SCAN+rVV10", "program": "dft", "energy_above_hull_meV_per_atom": 0, "band_gap_eV": 4.17, "band_gap_with_spin_orbit_eV": 4.14, "magnetic_order": "none"}, "notes_on_the_results": {"on_the_method": {"known_error": "In our tests on ten ionic halides to which it gave 4 to 6 eV, HSE06 was 1.1 to 2.6 eV narrower than the measured band gap."}}, "run_times": {"this_property": ["HSE06 single point with band energies, 2 runs (10 atoms): 13 s (3×3×3 k-mesh, bands at 7 k-points) and 14 s (20 k-points, bands at 2 k-points) on 16 vCPUs (Intel Xeon).", "HSE06+SOC single point with band energies (10 atoms, 20 k-points, bands at 2 k-points): 2.0 min on 16 vCPUs (Intel Xeon).", "Together these used 40 vCPU-minutes."]}}